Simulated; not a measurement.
{"property": "hyperfine couplings of a paramagnetic defect, as ESR and ENDOR would see them", "host": "bixbyite In₂O₃", "formula": "In2O3", "defect": "Rh on a site of In", "symbol": "Rh_In", "charge": 1, "spin_S": "1/2", "lies_on": "site 1 of In's 2 kinds (6 O at a mean 2.18 Å in the crystal)", "method": "Every coupling is calculated by DFT, and not measured, in the plane-wave PAW program VASP 6.6.1 (a patched build), with the tensors as in Szász, Hornos, Marsman and Gali (Phys. Rev. B 88, 075202). Each is under its method's name: the screened hybrid HSE06; DD-PBE0, an unscreened hybrid with a share of 1/ε∞ = 0.232 of exact exchange (with ε∞ from r²SCAN in our DFT code); the meta-GGA r²SCAN; or the GGA PBEsol. With less exact exchange a trapped carrier tends to spread further. The cell has 160 sites, on r²SCAN's lattice from our DFT code, with the Γ point alone, a cutoff of 400 eV and the PAW files In_d, O and Rh_sv_GW. The starting structure and the spin came from an earlier search over sites, shapes and spins, in r²SCAN and HSE06 in our DFT code. HSE06 relaxed it at that spin, aiming at forces under 0.05 eV/Å. Each method was then made self-consistent at that one structure and spin, from HSE06's orbitals. The contact term includes VASP's perturbative term for the core's polarisation at O and Rh, which VASP finds with a GGA's potential in every method. It leaves out the frozen core's polarisation at In. The calculation is scalar-relativistic, with no spin–orbit coupling, and so has no g shift and no orbital term. It has no vibrations either. Nuclear spins, moments and abundances are from EasySpin's table, after Stone (IAEA INDC(NDS)-0658 and 0650).", "lab_check": "For transition-metal guests' own nuclei, the method missed its check against 28 measured couplings: HSE06's median error in a coupling's size was 39%, with 8 within 30%. DD-PBE0's was 39%, r²SCAN's 51% and PBEsol's 48%. Even the 16 d³ and d⁵ ions of V to Fe, which have little orbital moment, were all too small in size in HSE06, by 30 to 57%. The 5 d⁷ and d⁸ ions of Co, Ni and Cu, whose orbital term is left out, were all too large, by 15 to 216%. For nuclei other than transition-metal guests' own, the method passed its check against 73 measured couplings of 45 centres: HSE06's median error in a coupling's size was 7%, with 65 within 30%. DD-PBE0's was 7%, r²SCAN's 10% and PBEsol's 19%. HSE06's median error in 16 measured quadrupole couplings' sizes was 8%, and 58 of 71 centres had the point group of their source's model. Signs weren't checked, and many of the measured values were read from abstracts or from others' tables. Another 8 measured centres have no finished calculation.", "known_error": "In tests in HSE06 on a few centres, the largest coupling of the atom with the most spin changed by up to 7% in a cell twice as large (5 centres, in SiC, AlN, Si₃N₄ and HfO₂), by up to 3% with a higher cutoff and finer grids (9 centres), and by under 1% when relaxed further (10). In the first two of those tests, weaker couplings changed by up to 11% and 6%. All of those were at the Γ point. For five more centres in smaller cells of InGaZnO₄, In₂O₃ and ZnO, three of them at a mean-value point, the higher cutoff and finer grids changed none by over 4%. In narrower gaps the spin reaches further, and the errors are larger: for Se⁺ in Si, in PBEsol, 512 sites on a mesh changed the nearest Si's coupling by about 20%, and a weaker one by over a factor of two. Each PAW file was tested on a few small radicals or free ions, against all-electron X2C in PySCF in the same functional, with the coupling's operator by our own code. Each isotope below has VASP's error in a for the worst test with s-like spin, and for the worst with pure p or d spin, whose a comes from polarisation alone, where there was such a test. Those errors are percentages of the all-electron HSE06 value, and a positive one lies on the side away from zero. With p or d spin, much of r²SCAN's and PBEsol's difference from HSE06 in a is this error in the core's treatment, so b and the atoms' spins compare the functionals more fairly. The field gradients weren't tested in that way. Quadrupole couplings of B, Zn, Ga, Ge and In may be somewhat off. Searching 47 defects again, with three times the random moves, found a state that was over 0.1 eV lower at 5 of their 154 stable charges (3%), all in oxides.", "definitions": "Couplings are for H = S·A·I, with the state's whole spin S, and include the sign of the isotope's magnetic moment. The isotropic part a is the contact term. The axial part b is half of the dipolar principal value of largest size, so an axial tensor has a + 2b along its axis and a − b across it. At g = 2, 28.0 MHz splits a line by 1 mT. Vzz is the electric field gradient's principal value of largest size, and η is |Vxx − Vyy|/|Vzz|. In the methods other than HSE06, b and Vzz are from the principal values whose axes lie nearest to HSE06's. An atom's spin is the net spin, in electrons, of all the space that is nearer to it than to any other atom, so a vacancy's is shared among its neighbours. The parts by angular momentum are those within its PAW sphere, which misses much of a diffuse orbital and can take in some of a neighbour's. Places are in Å from the defect's middle. They and the axes are in the Cartesian frame of the primitive cell below. A small v is a vacancy.", "notes": ["Spin lies in the d shell of Rh. Except in high-spin d⁵ and octahedral d³, the missing orbital term can change its couplings by up to a factor of three, or even their sign."], "structure_in_HSE06": {"in_words": "One Rh lies on a 6-fold site of In, with 6 O at 1.99 to 2.05 Å.", "atoms_as_element_x_y_z_spin": ["Rh 0.00 0.00 0.00 0.77", "O 1.31 1.24 -0.84 0.06", "O -1.31 -1.24 0.84 0.06", "O -1.28 0.85 -1.28 0.03", "O 1.28 -0.85 1.28 0.03", "O 0.89 -1.33 -1.29 -0.01", "O -0.89 1.33 1.29 -0.01"]}, "spin_on_all_atoms_by_element": {"HSE06": {"In": 0.01, "O": 0.22, "Rh": 0.77}, "DD-PBE0": {"In": 0.01, "O": 0.23, "Rh": 0.76}, "r²SCAN": {"In": 0.02, "O": 0.3, "Rh": 0.69}, "PBEsol": {"In": 0.02, "O": 0.38, "Rh": 0.59}}, "isotopes": {"¹⁰³Rh": {"I": "1/2", "γ/2π_MHz/T": -1.348, "natural_abundance_percent": 100.0, "tests_on_radicals": {"with pure d spin": {"all_electron_a_in_HSE06_MHz": 95.3, "VASP's_error_percent": {"HSE06": 2, "r²SCAN": 7, "PBEsol": 1}}}}, "¹¹⁵In": {"I": "9/2", "γ/2π_MHz/T": 9.386, "Q_barn": 0.77, "natural_abundance_percent": 95.71, "tests_on_radicals": {"with s-like spin": {"all_electron_a_in_HSE06_MHz": 3007, "VASP's_error_percent": {"HSE06": -3, "r²SCAN": 0, "PBEsol": 1}}, "with pure p spin": {"all_electron_a_in_HSE06_MHz": -489, "VASP's_error_percent": {"HSE06": -3, "r²SCAN": 2, "PBEsol": -2}}, "VASP's_error_in_b_in_HSE06_percent": 0}}, "¹⁷O": {"I": "5/2", "γ/2π_MHz/T": -5.774, "Q_barn": -0.0256, "natural_abundance_percent": 0.038, "tests_on_radicals": {"with s-like spin": {"all_electron_a_in_HSE06_MHz": -275, "VASP's_error_percent": {"HSE06": 3, "r²SCAN": 15, "PBEsol": 6}}, "with pure p spin": {"all_electron_a_in_HSE06_MHz": -58.8, "VASP's_error_percent": {"HSE06": 5, "r²SCAN": 69, "PBEsol": 19}}, "VASP's_error_in_b_in_HSE06_percent": 2}}}, "about_the_shells": "No symmetry was imposed on the runs. The approximate point group has those of the crystal's operations that keep the nearby atoms within 0.07 Å (0.2 Å in a flexible network, if its bonds match), and the main spins and their couplings within 15%, in HSE06 or on a mesh if one was run. Spins and tensors are averaged over it, since the supercell and its k-point often have less symmetry than the defect. Where they split like nuclei by more than that, the group found is too low. A shell is the nuclei of one element that lie about as far from the defect's middle and whose principal values match within about 5% of the largest, by symmetry or by chance. Its values are their mean, and its place, neighbours and axis are those of one of them. Only the defect's own atoms, those with the most spin and the most strongly coupled are given, and none that lies nearly as close to the defect's image in the next cell. The values are for one frozen structure, whose spin can be gathered on fewer atoms than ESR finds. A real centre that hops or tunnels between like distortions shows their average, and one on another of the host's sites may differ.", "approximate_point_group": "Ci", "shells": [{"nucleus": "¹⁰³Rh", "count": 1, "role": "the defect's own and the one with the most spin in HSE06", "place_Å": "0.00 0.00 0.00", "neighbours": "6 O at 1.99 to 2.05 Å", "spin_on_each_atom": {"HSE06": 0.765, "DD-PBE0": 0.758, "r²SCAN": 0.686, "PBEsol": 0.595}, "spin_in_its_sphere_in_HSE06": {"s": 0.004, "p": 0.003, "d": 0.748}, "isotropic_a_MHz": {"HSE06": 39.9, "DD-PBE0": 40.7, "r²SCAN": 41.0, "PBEsol": 21.8}, "core's_part_of_a_in_HSE06_MHz": 15.3, "axial_b_MHz": {"HSE06": 25.4, "DD-PBE0": 25.2, "r²SCAN": 21.4, "PBEsol": 20.5}, "principal_values_in_HSE06_MHz": [90.6, 18.3, 10.7], "axis_of_b_in_HSE06": "-0.42 0.68 0.61"}, {"nucleus": "¹¹⁵In", "count": 2, "place_Å": "-0.02 2.53 -2.18", "from_the_nearest_atom_with_the_most_spin_Å": 3.34, "neighbours": "6 O at 2.11 to 2.29 Å", "spin_on_each_atom": {"HSE06": 0.008, "DD-PBE0": 0.008, "r²SCAN": 0.009, "PBEsol": 0.011}, "spin_in_its_sphere_in_HSE06": {"s": 0.003, "p": 0.005, "d": 0.002}, "isotropic_a_MHz": {"HSE06": 75.6, "DD-PBE0": 77.3, "r²SCAN": 83.6, "PBEsol": 112}, "axial_b_MHz": {"HSE06": 6.49, "DD-PBE0": 6.62, "r²SCAN": 6.66, "PBEsol": 7.36}, "principal_values_in_HSE06_MHz": [88.6, 70.3, 67.9], "axis_of_b_in_HSE06": "0.03 0.81 -0.59", "quadrupole_coupling_eQVzz/h_MHz": {"HSE06": -153, "DD-PBE0": -153, "r²SCAN": -144, "PBEsol": -142}, "η_in_HSE06": 0.94}, {"nucleus": "¹⁷O", "count": 2, "place_Å": "1.31 1.24 -0.84", "from_the_nearest_atom_with_the_most_spin_Å": 1.99, "neighbours": "1 Rh at 1.99 Å and 3 In at 2.22 to 2.29 Å", "spin_on_each_atom": {"HSE06": 0.061, "DD-PBE0": 0.062, "r²SCAN": 0.073, "PBEsol": 0.079}, "spin_in_its_sphere_in_HSE06": {"s": 0.001, "p": 0.046}, "isotropic_a_MHz": {"HSE06": -5.18, "DD-PBE0": -4.93, "r²SCAN": -9.85, "PBEsol": -3.32}, "core's_part_of_a_in_HSE06_MHz": 7.91, "axial_b_MHz": {"HSE06": -11.4, "DD-PBE0": -11.5, "r²SCAN": -12.1, "PBEsol": -12.5}, "principal_values_in_HSE06_MHz": [-27.9, 7.42, 4.98], "axis_of_b_in_HSE06": "0.70 -0.14 0.70", "quadrupole_coupling_eQVzz/h_MHz": {"HSE06": -4.33, "DD-PBE0": -4.29, "r²SCAN": -4.04, "PBEsol": -3.65}, "η_in_HSE06": 0.33}, {"nucleus": "¹⁷O", "count": 2, "place_Å": "1.28 -0.85 1.28", "from_the_nearest_atom_with_the_most_spin_Å": 2.0, "neighbours": "1 Rh at 2.00 Å and 3 In at 2.21 to 2.28 Å", "spin_on_each_atom": {"HSE06": 0.034, "DD-PBE0": 0.035, "r²SCAN": 0.042, "PBEsol": 0.044}, "spin_in_its_sphere_in_HSE06": {"p": 0.022}, "isotropic_a_MHz": {"HSE06": -2.0, "DD-PBE0": -1.94, "r²SCAN": -5.54, "PBEsol": -1.95}, "core's_part_of_a_in_HSE06_MHz": 3.88, "axial_b_MHz": {"HSE06": -6.99, "DD-PBE0": -7.0, "r²SCAN": -7.22, "PBEsol": -7.16}, "principal_values_in_HSE06_MHz": [-16.0, 6.37, 3.61], "axis_of_b_in_HSE06": "0.72 0.67 -0.16", "quadrupole_coupling_eQVzz/h_MHz": {"HSE06": -4.54, "DD-PBE0": -4.5, "r²SCAN": -4.28, "PBEsol": -3.92}, "η_in_HSE06": 0.64}, {"nucleus": "¹¹⁵In", "count": 2, "place_Å": "2.18 0.00 -2.53", "from_the_nearest_atom_with_the_most_spin_Å": 3.34, "neighbours": "6 O at 2.13 to 2.27 Å", "spin_on_each_atom": {"HSE06": -0.001, "DD-PBE0": -0.001, "r²SCAN": -0.001, "PBEsol": -0.001}, "spin_in_its_sphere_in_HSE06": {"s": -0.001}, "isotropic_a_MHz": {"HSE06": -13.9, "DD-PBE0": -14.1, "r²SCAN": -22.9, "PBEsol": -28.5}, "axial_b_MHz": {"HSE06": 0.43, "DD-PBE0": 0.42, "r²SCAN": 0.44, "PBEsol": 0.4}, "principal_values_in_HSE06_MHz": [-14.5, -14.1, -13.0], "axis_of_b_in_HSE06": "0.79 0.26 -0.55", "quadrupole_coupling_eQVzz/h_MHz": {"HSE06": 157, "DD-PBE0": 157, "r²SCAN": 150, "PBEsol": 151}, "η_in_HSE06": 0.61}, {"nucleus": "¹¹⁵In", "count": 2, "place_Å": "-2.53 2.18 0.03", "from_the_nearest_atom_with_the_most_spin_Å": 3.34, "neighbours": "6 O at 2.13 to 2.24 Å", "spin_on_each_atom": {"HSE06": -0.001, "DD-PBE0": -0.001, "r²SCAN": -0.001, "PBEsol": -0.001}, "isotropic_a_MHz": {"HSE06": -10.2, "DD-PBE0": -10.4, "r²SCAN": -18.9, "PBEsol": -25.2}, "axial_b_MHz": {"HSE06": 0.32, "DD-PBE0": 0.32, "r²SCAN": 0.3, "PBEsol": 0.28}, "principal_values_in_HSE06_MHz": [-10.6, -10.5, -9.56], "axis_of_b_in_HSE06": "0.73 -0.67 0.15", "quadrupole_coupling_eQVzz/h_MHz": {"HSE06": 135, "DD-PBE0": 135, "r²SCAN": 129, "PBEsol": 131}, "η_in_HSE06": 0.7}, {"nucleus": "¹⁷O", "count": 2, "place_Å": "0.96 1.42 -3.68", "from_the_nearest_atom_with_the_most_spin_Å": 4.06, "neighbours": "4 In at 2.11 to 2.24 Å", "spin_on_each_atom": {"HSE06": 0.012, "DD-PBE0": 0.012, "r²SCAN": 0.018, "PBEsol": 0.025}, "spin_in_its_sphere_in_HSE06": {"s": 0.001, "p": 0.011}, "isotropic_a_MHz": {"HSE06": -3.85, "DD-PBE0": -3.86, "r²SCAN": -5.32, "PBEsol": -4.67}, "core's_part_of_a_in_HSE06_MHz": 1.78, "axial_b_MHz": {"HSE06": -2.18, "DD-PBE0": -2.24, "r²SCAN": -3.12, "PBEsol": -4.11}, "principal_values_in_HSE06_MHz": [-8.22, -1.75, -1.59], "axis_of_b_in_HSE06": "-0.35 0.18 0.92", "quadrupole_coupling_eQVzz/h_MHz": {"HSE06": -1.64, "DD-PBE0": -1.63, "r²SCAN": -1.61, "PBEsol": -1.85}, "η_in_HSE06": 0.71}, {"nucleus": "¹⁷O", "count": 2, "place_Å": "1.42 -3.69 0.97", "from_the_nearest_atom_with_the_most_spin_Å": 4.07, "neighbours": "4 In at 2.13 to 2.23 Å", "spin_on_each_atom": {"HSE06": 0.007, "DD-PBE0": 0.008, "r²SCAN": 0.012, "PBEsol": 0.017}, "spin_in_its_sphere_in_HSE06": {"p": 0.007}, "isotropic_a_MHz": {"HSE06": -1.64, "DD-PBE0": -1.63, "r²SCAN": -2.52, "PBEsol": -1.84}, "core's_part_of_a_in_HSE06_MHz": 1.11, "axial_b_MHz": {"HSE06": -1.37, "DD-PBE0": -1.41, "r²SCAN": -2.06, "PBEsol": -2.81}, "principal_values_in_HSE06_MHz": [-4.38, -0.35, -0.19], "axis_of_b_in_HSE06": "-0.53 0.77 0.35", "quadrupole_coupling_eQVzz/h_MHz": {"HSE06": -1.03, "DD-PBE0": -1.02, "r²SCAN": -0.89, "PBEsol": -0.95}, "η_in_HSE06": 0.76}], "agreement_between_methods": {"about": "Each is against HSE06. The overlap is 1 − Σ|s − s′|/Σ(|s| + |s′|) over all atoms, and is 1 where their spins are the same. The counts and the mean are over the shells above that have a principal value of 5 MHz or more in HSE06, and the mean is of the changes' sizes, in the principal value whose axis lies nearest to that of HSE06's largest. DD-PBE0 has nearly HSE06's share of exact exchange in this host, so their agreement is little test.", "DD-PBE0": {"overlap_of_the_atoms'_spins": 0.99, "shells_with_the_same_sign_of_a": "7 of 7", "same_strongest_shell": true, "mean_change_in_the_largest_principal_value_percent": 1}, "r²SCAN": {"overlap_of_the_atoms'_spins": 0.92, "shells_with_the_same_sign_of_a": "7 of 7", "same_strongest_shell": false, "mean_change_in_the_largest_principal_value_percent": 36}, "PBEsol": {"overlap_of_the_atoms'_spins": 0.84, "shells_with_the_same_sign_of_a": "7 of 7", "same_strongest_shell": false, "mean_change_in_the_largest_principal_value_percent": 54}}, "host_crystal": {"space_group": "Ia-3", "primitive_cell_Å": ["5.0785 5.0785 5.0785", "5.0785 -5.0785 -5.0785", "-5.0785 5.0785 -5.0785"], "supercell_matrix": [[-1, 1, 0], [-1, -1, -2], [-1, -2, -1]], "nearest_image_Å": 14.4}, "run_times": ["a rough start in PBEsol or PBEsol+U, an HSE06 relaxation, and the couplings in HSE06 and then in the three other methods, in VASP (160 atoms): 8,127 s on 32 vCPUs (AMD EPYC)."]}